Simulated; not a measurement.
{"formula": "BaY2F8", "space_group": "C2/m", "property": "elastic stiffness", "method": {"name": "r²SCAN, from the stresses under strains of about 1% with the atoms relaxed, at 0 K", "program": "dft", "known_error": "In our tests of r²SCAN on semiconductors and insulators without moments, the bulk modulus was typically 6% from the measured one (167 crystals), and the shear modulus 4%, mostly too high (57)."}, "notes": ["The constants are the independent ones, in Voigt's notation, with x along a and y in the plane of a and b.", "The first three moduli are a polycrystal's, as Hill's means of Reuss's and Voigt's bounds, and they give the sound speeds and the Debye temperature. The hydrostatic bulk modulus is a single crystal's, in the limit of zero pressure. The minimum conductivity is Cahill's estimate of what vibrations alone would carry in the same solid fully disordered, at high temperature, and isn't the crystal's.", "An elastically stable crystal can still have unstable vibrations.", "The remaining notes are on the crystal's structure and ground state.", "The gap of a halide in r²SCAN is typically 25 to 35% too narrow, by our tests."], "structure": {"cell": {"a": 6.979, "b": 10.497, "c": 4.267, "beta": 99.88}, "sites": [["Ba", "2a", 0, 0, 0], ["Y", "4h", 0, 0.3239, 0.5], ["F", "4g", 0, 0.2587, 0], ["F", "4i", 0.3913, 0, 0.2216], ["F", "8j", 0.1873, 0.1398, 0.5629]], "relaxed_in": "r²SCAN", "starting_structure": "a calculated one from the Materials Project"}, "values": {"bulk_modulus_GPa": 89.4, "shear_modulus_GPa": 37.7, "young_modulus_GPa": 99.2, "poisson_ratio": 0.32, "elastically_stable": true, "elastic_constants_GPa": {"C11": 187, "C12": 46.4, "C13": 47.1, "C22": 176, "C23": 56.5, "C33": 154, "C44": 29.5, "C55": 41.8, "C66": 19.0, "C15": -0.9, "C25": -11.5, "C35": -16.1, "C46": -6.2}, "density_g_per_cm3": 5.04, "hydrostatic_bulk_modulus_GPa": 88.0, "bulk_modulus_bounds_GPa": [88.0, 90.7], "shear_modulus_bounds_GPa": [32.9, 42.5], "universal_anisotropy_index": 1.5, "bulk_over_shear_modulus": 2.37, "young_moduli_along_x_y_z_GPa": [166, 149, 126], "linear_compressibilities_along_x_y_z_per_TPa": [3.36, 3.55, 4.46], "longitudinal_sound_speed_km_per_s": 5.27, "transverse_sound_speed_km_per_s": 2.74, "mean_sound_speed_km_per_s": 3.06, "debye_temperature_K": 378, "minimum_lattice_thermal_conductivity_W_per_m_K": 1.0}, "measured": ["Measured: Debye temperature 389 K (calorimetric, from specific heat at 1.5-25 K).", "Measured: Debye temperature 389 K (calorimetric, from 1.5-25 K data, specific heat).", "Measured: density 4.97 g/cm³ (monoclinic, single crystal)."], "ground_state": {"method": "r²SCAN", "program": "dft", "energy_above_hull_meV_per_atom": 0, "magnetic_order": "none"}, "run_times": {"this_property": ["r²SCAN relaxation in a fixed cell for the elastic constants, 9 runs (11 atoms, 144 k-points): from 7 s to 14 s (both of those: 4 steps) on 16 vCPUs (AMD EPYC), summing to 87 s."]}}